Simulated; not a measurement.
{"case": "C in place of Si at the interface of C54-TiSi₂(311) on Si(111)", "method": "The results below are calculated by density functional theory, and not measured. Each follows the name of its functional. The learned potential PET-MAD relaxed 313 starting structures. From its lowest and undistorted sites, r²SCAN in our DFT code (PAW, 500 eV, Gaussian smearing of 0.1 eV) relaxed 27 to 0.02 eV/Å on a shifted 3×2 k-mesh, and gave the listed sites' values on 6×4. The slab has a dipole correction. Its two ends are held, at the distance that PET-MAD's relaxation or else the clean cell gave, unless r²SCAN's stress across it was over 0.3 GPa and so reset that. HSE06, also in our DFT code, ran on the whole cell at r²SCAN's structures. Its value is its difference from r²SCAN on 4×3, added to r²SCAN's. Taking that on 3×2 instead moves the energies and shifts that are given by up to 0.03 eV. For 5 of HSE06's sites our DFT code warned that a state with a gap or unpaired electrons might lie lower, which wasn't pursued. Band edges are the bulk crystal's in the same functional, placed in the cell by the potential at its atoms. For the lower density, only each region's lowest site, and any undistorted rival of a distorted one, were relaxed again by r²SCAN in a wider cell, with spin where they had it and values on 2×3. The meshes leave a change of under about 0.03 eV between the densities unresolved. A site has spin only where a moment is given. Nothing has spin–orbit coupling.", "check_against_measurements": "This method failed its check against measurements: r²SCAN missed 14 segregation and partition energies at silicides and germanides by 0.46 eV (root mean square), against 0.28 eV for guessing zero, though nearly all of those rest on one study each and about half weren't at equilibrium. Its shifts at the lowest site missed 22 measured changes in the effective barrier, mostly at unknown densities of dopant, by 0.26 eV, against 0.29 eV for guessing no change, and had the right sign for only 11 of the 15 that were 0.1 eV or more. No measurement tested the segregation energy from the semiconductor's interior, which site is lowest, the barriers themselves, or any value in HSE06 or at the lower density.", "numerical_checks": "In 24 cases at contacts, r²SCAN single points in VASP came within 0.08 eV of our DFT code's for one segregation energy each and any shift, and a finer k-mesh moved those by up to 0.04 eV. A longer search found no lower site for that energy but for a form of Se in Si that only a dense sheet can take. A slab thinner by a fifth moved four dopants' energies at one contact by up to 0.07 eV from the semiconductor's interior and 0.13 eV from the metal's.", "limits": "This is one ordered interface at 0 K, with one dopant atom in each cell. It has no steps, dislocations, vacancies, clusters or second phases, which can dominate a real sample, and nothing tests whether so much of the dopant would dissolve.", "interface": "Calculated figures here are r²SCAN's, unless another method is named. C54-TiSi₂ (space group Fddd, with a = 8.23, b = 4.78 and c = 8.52 Å before straining) is laid with its (311) face on Si(111), and its [−1 2 1] direction along the semiconductor's [1 0 −1]. The semiconductor has r²SCAN's own lattice, and the contact is strained to fit it, by +1.2% along that direction and +4.1% across it, with a shear strain of 0.7%. That leaves it under a mean tension of 6.1 GPa, which a relaxed film lacks. That stress lowers a dopant's energy inside the contact by about 0.19 eV for each 5 Å³ that it adds, and does the opposite for one that shrinks the crystal. This orientation was picked because it fits a small cell, and needn't be the one in which a real film grows. The Si ends in a plane of 6 Si. The next plane has 8 Si and 4 Ti, and the one over it 8 Si and 4 Ti. The bonds from the semiconductor to the contact, up to 1.2 times the sum of the covalent radii, are 10 Si–Ti of 2.58 to 3.19 Å and 5 Si–Si of 2.35 to 2.54 Å. The slab has 29 Å of the semiconductor under 14 Å of the contact. The contact's far face is held on the strained crystal's sites, and is bare. Hydrogen closes every bond of the semiconductor's far face. The learned potential PET-MAD searched over where each crystal ends and how the two lie, with single atoms of Ti and Si added or removed, and r²SCAN relaxed 10 of its lowest structures. The lowest of those was taken. Short anneals with that potential then found no lower arrangement of the same atoms. The search may have missed a lower structure, and kept only abrupt ones, so any mixing or further reaction of the two crystals is left out. The structure wasn't compared with a measured one.", "definitions": "The segregation energy is that of the cell with C on the lowest site found at the interface, less that with it on the lowest found in one side's interior, both in place of Si. It is negative where the dopant prefers the interface, which reaches from about 4.6 Å under the boundary to 4.5 Å over it. The boundary is the height at which Si, below, meets C54-TiSi₂. The energies in sites count from that lowest site at the interface. Every cell is neutral and has one dopant, so in an interior too the dopants form a sheet. Its carriers can pass to the other side, 1 to 2 nm away, so that reference isn't a bulk crystal's at a set Fermi level. The shift is the doped cell's barrier for electrons less the clean cell's, from the electrostatic potential at the deep atoms of each side, so that it includes any band bending in the first 1 to 2 nm. The barrier for holes changes by as much the other way. A barrier lies between the Fermi level and a band edge of bulk Si, and is negative where the Fermi level is in that band. C was also tried in place of Ti or as an interstitial, with DFT only where the potential put that near the lowest. Sites that replace different atoms are compared at the chemical potentials that the crystals Si and TiSi₂ set.", "warnings": ["In r²SCAN the fit leaves C54-TiSi₂ under a mean tension of 6.1 GPa, which can move a misfitting dopant's energy there by tenths of an eV from a relaxed film's.", "Some of these results are doubtful; see the notes after them."], "dopant_density_in_1e14_per_cm2": 1.3, "segregation_energy_eV": {"from the interior of Si": {"r2SCAN": -0.8, "HSE06": -0.83}, "from the interior of C54-TiSi₂": {"r2SCAN": -2.02, "HSE06": -2.37}}, "electron_barrier_shift_eV": {"r2SCAN": 0.05, "HSE06": 0.04}, "lowest_site_at_the_interface": {"relaxed_in": "r2SCAN", "place": "the second atomic layer of Si", "sort": "in place of Si", "height_over_the_boundary_A": -2.1, "neighbours": "4 Si at 1.92 to 2.01 Å", "replaces_atom": 105}, "partition_energy_eV": {"inside C54-TiSi₂ less inside Si": {"r2SCAN": 1.22, "HSE06": 1.53}}, "barriers_eV": {"r2SCAN": {"clean": {"for electrons": 0.29, "for holes": 0.49}, "doped": {"for electrons": 0.34, "for holes": 0.44}}, "HSE06": {"clean": {"for electrons": 0.42, "for holes": 0.73}, "doped": {"for electrons": 0.46, "for holes": 0.69}}}, "at_a_lower_density_in_r2SCAN": {"dopant_density_in_1e14_per_cm2": 0.43, "segregation_energy_eV": {"from the interior of Si": -0.84, "from the interior of C54-TiSi₂": -2.18}, "electron_barrier_shift_eV": 0.01, "neighbours_at_the_interface": "4 Si at 1.93 to 1.97 Å"}, "over_all_sorts_of_site_in_r2SCAN": {"lowest_sort": {"at the interface": "in place of Si", "inside Si": "in place of Si", "inside C54-TiSi₂": "as an interstitial"}, "segregation_energy_eV": {"from the interior of Si": -0.8, "from the interior of C54-TiSi₂": -0.82}, "electron_barrier_shift_eV": 0.05}, "sites": [{"relaxed_in": "r2SCAN", "place": "the interior of Si", "sort": "in place of Si", "height_over_the_boundary_A": -14.5, "neighbours": "4 Si at 1.99 to 2.05 Å", "replaces_atom": 52, "counts_as_the_interface": false, "energy_eV": {"r2SCAN": 0.8, "HSE06": 0.83}}, {"relaxed_in": "r2SCAN", "place": "the sixth atomic layer of Si", "sort": "in place of Si", "height_over_the_boundary_A": -8.2, "neighbours": "4 Si at 1.99 to 2.05 Å", "replaces_atom": 56, "counts_as_the_interface": false, "energy_eV": {"r2SCAN": 0.73}}, {"relaxed_in": "r2SCAN", "place": "the third atomic layer of Si", "sort": "in place of Si", "height_over_the_boundary_A": -4.4, "neighbours": "4 Si at 1.94 to 2.04 Å", "replaces_atom": 104, "counts_as_the_interface": true, "energy_eV": {"r2SCAN": 0.29, "HSE06": 0.3}, "electron_barrier_shift_eV": {"r2SCAN": -0.03, "HSE06": -0.04}}, {"relaxed_in": "r2SCAN", "place": "the second atomic layer of Si", "sort": "in place of Si", "height_over_the_boundary_A": -2.2, "neighbours": "4 Si at 1.89 to 1.99 Å", "replaces_atom": 113, "largest_move_of_another_atom_A": 0.8, "counts_as_the_interface": true, "energy_eV": {"r2SCAN": 0.08, "HSE06": 0.06}, "electron_barrier_shift_eV": {"r2SCAN": 0.07, "HSE06": 0.07}}, {"relaxed_in": "r2SCAN", "place": "the second atomic layer of Si", "sort": "in place of Si", "height_over_the_boundary_A": -2.1, "neighbours": "4 Si at 1.92 to 2.01 Å", "replaces_atom": 105, "counts_as_the_interface": true, "energy_eV": {"r2SCAN": 0.0, "HSE06": 0.0}, "electron_barrier_shift_eV": {"r2SCAN": 0.05, "HSE06": 0.04}}, {"relaxed_in": "r2SCAN", "place": "the first atomic layer of Si", "sort": "in place of Si", "height_over_the_boundary_A": -1.3, "neighbours": "4 Si at 1.93 to 1.98 Å", "replaces_atom": 118, "counts_as_the_interface": true, "energy_eV": {"r2SCAN": 0.17}, "electron_barrier_shift_eV": {"r2SCAN": 0.07}}, {"relaxed_in": "r2SCAN", "place": "the interior of C54-TiSi₂", "sort": "in place of Si", "height_over_the_boundary_A": 9.0, "neighbours": "3 Si at 1.89 to 1.92 Å and 4 Ti at 2.50 to 2.67 Å", "replaces_atom": 174, "moved_off_that_site_A": 1.9, "counts_as_the_interface": false, "energy_eV": {"r2SCAN": 2.02, "HSE06": 2.37}}, {"relaxed_in": "r2SCAN", "place": "the interior of C54-TiSi₂", "sort": "as an interstitial", "height_over_the_boundary_A": 9.0, "neighbours": "4 Si at 1.92 to 2.07 Å and 4 Ti at 2.49 to 2.68 Å", "counts_as_the_interface": false, "energy_eV": {"r2SCAN": 0.89}}, {"relaxed_in": "r2SCAN", "place": "the interior of C54-TiSi₂", "sort": "as an interstitial", "height_over_the_boundary_A": 11.3, "neighbours": "4 Si at 1.91 to 2.08 Å and 4 Ti at 2.51 to 2.72 Å", "counts_as_the_interface": false, "energy_eV": {"r2SCAN": 0.82}}], "change_in_an_electrons_potential_energy": {"about": "In r²SCAN, with the dopant on that lowest site: the median over the other atoms in slices of 4 Å, against the deep atoms of Si.", "height_over_the_boundary_A": [-30, -27, -23, -18, -14, -10, -6, -1, 2, 6, 9, 14], "eV": [0.0, 0.0, 0.0, 0.0, 0.0, 0.01, 0.03, -0.11, -0.04, -0.05, -0.05, -0.05]}, "structures": {"about": "Cartesian positions in Å, both relaxed in r²SCAN. The doped one has the lowest site at the interface, and began from PET-MAD's relaxed structure. Atoms count from 1.", "cell": [[-7.6993, 0.0, 0.0], [1.9248, -10.0016, 0.0], [0.0, 0.0, 59.6042]], "boundary_z": 38.16, "held_atoms": [1, 2, 8, 9, 15, 16, 22, 23, 29, 30, 36, 37, 43, 44, 45, 46, 47, 48, 181, 182, 183, 184, 185, 186, 205, 206, 207, 208, 209, 210], "clean": ["Si -0.005 -6.665 7.995", "Si -5.780 -5.554 8.754", "Si -5.777 -5.553 11.109", "Si -3.852 -4.442 11.896", "Si -3.850 -4.442 14.253", "Si -1.925 -3.331 15.039", "Si -1.923 -3.331 17.396", "Si -1.930 -3.331 7.995", "Si -0.005 -2.219 8.755", "Si -0.002 -2.219 11.110", "Si -5.777 -1.108 11.897", "Si -5.774 -1.108 14.254", "Si -1.925 -9.999 15.041", "Si -1.922 -9.998 17.399", "Si -3.855 -6.665 7.995", "Si -1.930 -5.553 8.755", "Si -1.927 -5.553 11.110", "Si -0.002 -4.443 11.897", "Si 0.000 -4.442 14.254", "Si -5.774 -3.331 15.040", "Si -5.772 -3.331 17.397", "Si -5.780 -3.331 7.995", "Si -3.855 -2.220 8.755", "Si -3.852 -2.219 11.110", "Si -1.927 -1.108 11.897", "Si -1.925 -1.108 14.254", "Si 1.925 -9.999 15.040", "Si 1.927 -9.998 17.398", "Si 1.920 -9.999 7.996", "Si -3.855 -8.887 8.755", "Si -3.852 -8.887 11.110", "Si -1.927 -7.776 11.897", "Si -1.925 -7.776 14.254", "Si 0.000 -6.665 15.041", "Si 0.003 -6.665 17.399", "Si -1.930 -9.999 7.996", "Si -0.005 -8.887 8.755", "Si -0.002 -8.887 11.110", "Si -5.777 -7.776 11.897", "Si -5.775 -7.776 14.254", "Si -3.849 -6.665 15.040", "Si -3.847 -6.664 17.398", "H -0.006 -6.665 6.500", "H -1.930 -3.330 6.500", "H -3.855 -6.665 6.500", "H -5.780 -3.330 6.500", "H 1.920 -9.999 6.501", "H -1.930 -9.998 6.501", "Si 0.002 -2.221 18.182", "Si 0.005 -2.221 20.539", "Si -5.770 -1.110 21.323", "Si -5.767 -1.110 23.679", "Si -1.918 -10.000 24.461", "Si -3.841 0.002 26.814", "Si 0.009 -8.898 27.601", "Si 0.013 -8.905 29.954", "Si -5.770 -7.782 30.723", "Si 0.003 -8.887 18.186", "Si 0.005 -8.887 20.544", "Si -5.769 -7.776 21.330", "Si -5.766 -7.776 23.689", "Si -3.843 -6.662 24.479", "Si -3.843 -6.660 26.840", "Si -1.912 -5.556 27.627", "Si -1.909 -5.555 29.989", "Si 0.002 -4.428 30.797", "Si -3.847 -2.221 18.183", "Si -3.844 -2.221 20.540", "Si -1.919 -1.110 21.326", "Si -1.917 -1.111 23.683", "Si 0.009 0.000 24.467", "Si -7.688 -0.001 26.822", "Si -3.839 -8.890 27.604", "Si -3.837 -8.890 29.958", "Si -1.905 -7.797 30.741", "Si -3.847 -8.887 18.184", "Si -3.845 -8.887 20.542", "Si -1.921 -7.775 21.329", "Si -1.920 -7.774 23.686", "Si 0.007 -6.666 24.473", "Si 0.008 -6.667 26.831", "Si -5.773 -5.549 27.622", "Si -5.778 -5.544 29.981", "Si -3.842 -4.434 30.739", "Si -5.771 -5.554 18.186", "Si -5.769 -5.553 20.544", "Si -3.844 -4.442 21.332", "Si -3.841 -4.440 23.691", "Si -1.914 -3.332 24.478", "Si -1.910 -3.331 26.839", "Si 0.013 -2.216 27.630", "Si 0.019 -2.213 29.995", "Si -5.746 -1.100 30.770", "Si -1.922 -5.553 18.185", "Si -1.920 -5.552 20.543", "Si 0.005 -4.442 21.329", "Si 0.008 -4.442 23.688", "Si -5.767 -3.329 24.475", "Si -5.765 -3.327 26.835", "Si -3.836 -2.214 27.612", "Si -3.829 -2.212 29.968", "Si -1.910 -1.112 30.788", "Si -5.774 -7.790 33.065", "Si -3.840 -6.678 33.782", "Si -3.822 -6.613 36.098", "Si -1.895 -5.645 37.032", "Si -0.009 -4.413 33.170", "Si -5.750 -3.319 33.932", "Si -5.720 -3.273 36.301", "Si -3.899 -2.225 37.466", "Si -1.898 -7.793 33.095", "Si 0.013 -6.664 33.854", "Si 0.045 -6.677 36.198", "Si -5.753 -5.545 36.970", "Si -3.858 -4.438 33.085", "Si -1.975 -3.354 33.979", "Si -1.959 -3.311 36.371", "Si 0.027 -2.187 37.013", "Si -5.744 -1.105 33.135", "Si -3.814 -0.003 33.952", "Si -3.743 -0.004 36.336", "Si 0.174 -8.879 37.071", "Si -1.901 -1.131 33.165", "Si -5.744 -9.991 33.901", "Si -5.620 -9.974 36.257", "Si -3.748 -8.755 37.034", "Ti -0.585 -0.309 39.518", "Ti -2.727 -4.400 39.128", "Si -2.671 -1.862 39.653", "Si -5.151 -3.692 39.618", "Si -0.505 -2.902 39.192", "Si -5.870 -1.144 39.292", "Ti -2.636 -8.344 41.699", "Ti -6.647 -2.582 41.297", "Si -4.844 -9.995 41.819", "Si -1.324 -1.669 41.788", "Si -4.409 -0.908 41.263", "Si -0.223 -9.242 41.332", "Ti 1.183 -6.410 44.045", "Ti -2.875 -0.623 43.548", "Si -1.046 -8.055 44.082", "Si -3.338 -9.756 44.017", "Si 1.277 -8.969 43.523", "Si -4.125 -7.315 43.566", "Ti 0.369 -5.284 39.558", "Ti -1.804 -9.588 38.938", "Si -1.866 -6.865 39.484", "Si -4.200 -8.688 39.406", "Si 0.282 -7.881 39.244", "Si -4.886 -6.035 39.141", "Ti -3.541 -3.333 41.757", "Ti -5.676 -7.571 41.178", "Si -5.774 -5.000 41.865", "Si -0.390 -6.683 41.729", "Si -3.433 -5.894 41.279", "Si -1.154 -4.240 41.383", "Ti 0.225 -1.395 44.049", "Ti -1.895 -5.629 43.549", "Si -2.006 -3.050 44.100", "Si -4.299 -4.763 44.017", "Si 0.313 -3.971 43.532", "Si -5.082 -2.299 43.587", "Ti -2.744 -4.474 46.310", "Ti -4.871 -8.693 45.804", "Si -4.969 -6.126 46.361", "Si 0.439 -7.808 46.278", "Si -2.665 -7.044 45.759", "Si -0.352 -5.357 45.844", "Ti -6.671 -2.546 48.572", "Ti -1.094 -6.762 48.063", "Si -1.200 -4.192 48.609", "Si -3.480 -5.863 48.547", "Si -6.568 -5.115 48.041", "Si -4.277 -3.416 48.095", "Ti -2.899 -0.589 50.856", "Ti -5.016 -4.821 50.359", "Si -5.063 -2.253 50.893", "Si 0.284 -3.974 50.809", "Si -2.791 -3.169 50.309", "Si -0.483 -1.494 50.405", "Ti -4.902 -8.685 53.062", "Ti -1.255 -2.908 52.556", "Si -1.350 -0.335 53.104", "Si -3.643 -2.025 53.033", "Si -6.732 -1.256 52.513", "Si -2.514 -9.568 52.584", "Ti -1.781 -9.472 46.307", "Ti -5.828 -3.692 45.814", "Si -5.926 -1.121 46.362", "Si -0.515 -2.813 46.288", "Si -3.613 -2.041 45.768", "Si -1.316 -0.356 45.839", "Ti -5.710 -7.545 48.574", "Ti -2.056 -1.761 48.064", "Si -0.240 -9.191 48.608", "Si -4.445 -0.860 48.547", "Si -7.531 -0.113 48.039", "Si -3.319 -8.417 48.092", "Ti -1.937 -5.592 50.855", "Ti -4.053 -9.821 50.362", "Si -4.098 -7.254 50.894", "Si 1.243 -8.979 50.807", "Si -1.828 -8.170 50.308", "Si 0.481 -6.492 50.409", "Ti -5.864 -3.684 53.062", "Ti -0.293 -7.909 52.556", "Si -0.388 -5.336 53.104", "Si -2.681 -7.026 53.033", "Si -5.769 -6.257 52.513", "Si -3.476 -4.567 52.584"], "doped": ["Si -0.005 -6.665 8.195", "Si -5.780 -5.554 8.954", "Si -5.773 -5.567 11.309", "Si -3.847 -4.457 12.095", "Si -3.841 -4.468 14.452", "Si -1.916 -3.359 15.238", "Si -1.910 -3.369 17.595", "Si -1.930 -3.331 8.196", "Si -0.005 -2.219 8.955", "Si 0.002 -2.233 11.309", "Si -5.772 -1.123 12.096", "Si -5.766 -1.134 14.452", "Si -1.916 -10.026 15.237", "Si -1.910 -10.037 17.594", "Si -3.855 -6.665 8.195", "Si -1.930 -5.553 8.955", "Si -1.923 -5.567 11.309", "Si 0.003 -4.457 12.095", "Si 0.008 -4.468 14.452", "Si -5.766 -3.359 15.237", "Si -5.760 -3.369 17.594", "Si -5.780 -3.331 8.195", "Si -3.855 -2.220 8.955", "Si -3.848 -2.233 11.309", "Si -1.922 -1.124 12.095", "Si -1.917 -1.134 14.452", "Si 1.934 -10.026 15.238", "Si 1.939 -10.037 17.595", "Si 1.920 -9.999 8.196", "Si -3.855 -8.887 8.955", "Si -3.848 -8.900 11.309", "Si -1.922 -7.791 12.095", "Si -1.917 -7.802 14.452", "Si 0.009 -6.692 15.237", "Si 0.015 -6.703 17.594", "Si -1.930 -9.999 8.196", "Si -0.005 -8.887 8.955", "Si 0.002 -8.901 11.309", "Si -5.772 -7.791 12.096", "Si -5.766 -7.802 14.452", "Si -3.841 -6.692 15.238", "Si -3.835 -6.703 17.595", "H -0.006 -6.665 6.700", "H -1.930 -3.330 6.701", "H -3.855 -6.665 6.700", "H -5.780 -3.330 6.700", "H 1.920 -9.999 6.701", "H -1.930 -9.998 6.701", "Si 0.016 -2.260 18.381", "Si 0.022 -2.271 20.738", "Si -5.752 -1.160 21.525", "Si -5.746 -1.170 23.883", "Si -1.893 -10.065 24.669", "Si -3.810 -0.076 27.028", "Si 0.037 -8.968 27.827", "Si 0.048 -8.977 30.193", "Si -5.715 -7.854 30.949", "Si 0.015 -8.928 18.380", "Si 0.020 -8.938 20.737", "Si -5.753 -7.829 21.521", "Si -5.747 -7.840 23.878", "Si -3.824 -6.727 24.663", "Si -3.820 -6.736 27.019", "Si -1.889 -5.634 27.801", "Si -1.883 -5.645 30.156", "Si 0.024 -4.522 30.966", "Si -3.835 -2.260 18.379", "Si -3.829 -2.270 20.736", "Si -1.903 -1.161 21.521", "Si -1.897 -1.173 23.877", "Si 0.026 -0.062 24.664", "Si -7.668 -0.072 27.021", "Si -3.815 -8.963 27.791", "Si -3.807 -8.970 30.140", "Si -1.892 -7.867 30.944", "Si -3.834 -8.928 18.380", "Si -3.829 -8.938 20.737", "Si -1.904 -7.830 21.524", "Si -1.899 -7.841 23.882", "Si 0.028 -6.734 24.665", "Si 0.033 -6.747 27.023", "Si -5.748 -5.628 27.807", "Si -5.750 -5.635 30.164", "Si -3.810 -4.558 30.945", "Si -5.759 -5.594 18.380", "Si -5.753 -5.604 20.737", "Si -3.828 -4.494 21.522", "Si -3.823 -4.504 23.878", "Si -1.896 -3.396 24.664", "Si -1.889 -3.408 27.020", "Si 0.034 -2.295 27.809", "Si 0.041 -2.304 30.168", "Si -5.723 -1.189 30.926", "Si -1.909 -5.594 18.381", "Si -1.904 -5.605 20.738", "Si 0.022 -4.496 21.524", "Si 0.028 -4.507 23.882", "Si -5.746 -3.395 24.666", "Si -5.741 -3.405 27.023", "Si -3.812 -2.303 27.812", "Si -3.803 -2.322 30.171", "Si -1.884 -1.209 30.970", "Si -5.691 -7.859 33.303", "Si -3.776 -6.794 34.218", "C -3.746 -6.783 36.135", "Si -2.176 -5.941 37.042", "Si 0.011 -4.525 33.333", "Si -5.719 -3.417 34.032", "Si -5.648 -3.474 36.367", "Si -3.960 -2.252 37.542", "Si -1.884 -7.863 33.302", "Si 0.056 -6.772 34.035", "Si 0.100 -6.752 36.380", "Si -5.357 -5.829 36.857", "Si -3.827 -4.599 33.299", "Si -1.960 -3.474 34.152", "Si -1.994 -3.445 36.533", "Si 0.074 -2.336 37.025", "Si -5.728 -1.194 33.275", "Si -3.791 -0.095 34.064", "Si -3.779 -0.008 36.416", "Si 0.198 -9.001 37.144", "Si -1.877 -1.248 33.338", "Si -5.728 -10.087 34.043", "Si -5.534 -10.038 36.378", "Si -3.736 -8.549 36.984", "Ti -0.602 -0.281 39.490", "Ti -2.728 -4.377 39.103", "Si -2.675 -1.842 39.687", "Si -5.154 -3.666 39.616", "Si -0.509 -2.888 39.205", "Si -5.875 -1.103 39.288", "Ti -2.641 -8.311 41.680", "Ti -6.643 -2.552 41.311", "Si -4.850 -9.957 41.818", "Si -1.323 -1.647 41.789", "Si -4.422 -0.883 41.264", "Si -0.226 -9.209 41.330", "Ti 1.181 -6.391 44.049", "Ti -2.877 -0.600 43.552", "Si -1.049 -8.036 44.091", "Si -3.339 -9.734 44.015", "Si 1.267 -8.947 43.520", "Si -4.126 -7.296 43.563", "Ti 0.356 -5.238 39.633", "Ti -1.818 -9.549 38.969", "Si -1.866 -6.815 39.431", "Si -4.232 -8.629 39.368", "Si 0.282 -7.836 39.246", "Si -4.922 -5.995 39.120", "Ti -3.552 -3.299 41.771", "Ti -5.687 -7.531 41.185", "Si -5.770 -4.970 41.886", "Si -0.391 -6.661 41.759", "Si -3.448 -5.862 41.227", "Si -1.174 -4.215 41.399", "Ti 0.222 -1.373 44.048", "Ti -1.904 -5.611 43.560", "Si -2.011 -3.031 44.107", "Si -4.299 -4.743 44.024", "Si 0.314 -3.952 43.544", "Si -5.086 -2.274 43.598", "Ti -2.745 -4.459 46.319", "Ti -4.871 -8.679 45.803", "Si -4.970 -6.112 46.364", "Si 0.439 -7.796 46.280", "Si -2.668 -7.027 45.762", "Si -0.352 -5.341 45.849", "Ti -6.671 -2.535 48.575", "Ti -1.094 -6.753 48.065", "Si -1.201 -4.183 48.611", "Si -3.481 -5.853 48.549", "Si -6.568 -5.105 48.045", "Si -4.279 -3.407 48.102", "Ti -2.898 -0.584 50.856", "Ti -5.016 -4.817 50.363", "Si -5.064 -2.248 50.893", "Si 0.284 -3.970 50.810", "Si -2.790 -3.164 50.314", "Si -0.485 -1.488 50.405", "Ti -4.902 -8.685 53.062", "Ti -1.255 -2.908 52.556", "Si -1.350 -0.335 53.104", "Si -3.643 -2.025 53.033", "Si -6.732 -1.256 52.513", "Si -2.514 -9.568 52.584", "Ti -1.782 -9.455 46.309", "Ti -5.828 -3.677 45.821", "Si -5.928 -1.107 46.364", "Si -0.513 -2.798 46.291", "Si -3.614 -2.026 45.774", "Si -1.318 -0.340 45.841", "Ti -5.711 -7.536 48.576", "Ti -2.055 -1.753 48.067", "Si -0.240 -9.182 48.608", "Si -4.445 -0.853 48.548", "Si -7.531 -0.101 48.039", "Si -3.323 -8.406 48.093", "Ti -1.937 -5.588 50.856", "Ti -4.054 -9.817 50.363", "Si -4.098 -7.249 50.894", "Si 1.243 -8.974 50.808", "Si -1.827 -8.165 50.311", "Si 0.480 -6.486 50.410", "Ti -5.864 -3.684 53.062", "Ti -0.293 -7.909 52.556", "Si -0.388 -5.336 53.104", "Si -2.681 -7.026 53.033", "Si -5.769 -6.257 52.513", "Si -3.476 -4.567 52.584"]}, "notes_on_the_results": {"warnings": ["Inside C54-TiSi₂, r²SCAN puts C 1.20 eV lower as an interstitial, so the main value from there isn't counted from its lowest site.", "In r²SCAN the segregation energy from C54-TiSi₂ changes by −0.16 eV at the lower density, so the main value isn't a lone dopant's."]}, "run_times": ["r²SCAN relaxation in our DFT code, 31 runs (210 to 211 atoms): 228 to 483 s each on 16 vCPUs (AMD EPYC).", "search of the dopant's sites with the learned potential PET-MAD (210 atoms): 883 s on 16 vCPUs (Intel Xeon).", "r²SCAN single point in our DFT code, 26 runs (2 to 211 atoms): 3 to 1,084 s each on 16 vCPUs (AMD EPYC, Intel Xeon).", "HSE06 single point in our DFT code, 6 runs (210 atoms): 356 to 1,230 s each on 60 vCPUs (AMD EPYC, Intel Xeon).", "HSE06 single point in our DFT code, 6 runs (210 atoms): 208 to 339 s each on 32 vCPUs (AMD EPYC).", "r²SCAN relaxation in our DFT code, 4 runs (630 atoms): 1,059 to 1,731 s each on 60 vCPUs (AMD EPYC, Intel Xeon).", "r²SCAN single point in our DFT code, 4 runs (630 atoms): 330 to 1,114 s each on 60 vCPUs (AMD EPYC, Intel Xeon).", "r²SCAN band edges of a bulk crystal in our DFT code, 2 runs (2 atoms): 5 s each on 16 vCPUs (AMD EPYC).", "HSE06 band edges of a bulk crystal in our DFT code (2 atoms): 7 s on 16 vCPUs (AMD EPYC)."]}